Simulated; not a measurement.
{"material": "amorphous SiO₂/largely crystalline HfO₂ with an oxide layer of 50% Al and 50% Hg", "family": "dipole layers between amorphous silica and largely crystalline hafnia", "design": {"dopant": "Hg", "codopant": "Al", "share": 50}, "added_cations_1e14_per_cm2": {"Al": 3.63, "Hg": 3.63}, "method": "Learned potentials made this structure. NEP89 quenched the two films, and PET-MAD relaxed them, and then, with every mass set to 25 u, melted the middle of the stack at 5000 K, held it at 3200 K for 4.5 ps, cooled it to 1400 K in 9 ps and then to 100 K, and relaxed it. r²SCAN at 500 eV (PAW, Γ point, dipole correction) then relaxed it for up to 12 steps, towards 0.12 eV/Å. Atoms tagged 0 stayed where the potentials put them, and those tagged 2 moved as one body. The undoped stacks' and crystalline oxides' values were calculated beforehand in the DFT code, with the same PAW files. A threshold shift is the vacuum step of a blank, which is the same stack with a layer of HfO₂, less this stack's.", "check_against_measurements": "This method missed its check: for six elements, differences between mean shifts were 0.32 V off, where 0.25 was allowed and predicting no change gives 0.44. That supports a large change's direction, and not its size. The other quantities are unchecked. Measured with Al alone, in other stacks: +40 mV for each 10¹⁴/cm² (Suarez-Segovia et al., IEEE Electron Device Letters), and +0.12 V for 0.56 nm of its oxide (Zheng et al., IEEE Transactions on Electron Devices, 2022). No measured shift was compared for Hg.", "limits": "There is no silicon channel, gate metal or fixed charge, and the layer was put at the interface by hand. The potentials have no explicit long-range electrostatics. PET-MAD's energies favour large dipoles more than r²SCAN's do, so it probably exaggerates differences between layers. The slab's free faces can set its gap. The melt's height is fixed by an assumed volume for each oxide, which the added thickness mostly repeats.", "note": "This is one small glass. Its step scatters from glass to glass by 0.6 to 1.2 V, depending on the layer, so only the mean of many is a prediction. A state's shares are as the DFT code divides it among the atoms, and another division would give other shares.", "zero_of_the_shifts": "The blank only adds HfO₂ to HfO₂, which should shift nothing, yet its vacuum step lies 0.26 ± 0.05 V from that of the stack with no layer, for an unknown cause. So the zero of these shifts is unsure by about that much, and those from the blank were mostly more negative than the measured ones.", "threshold_shift_of_all_cells_V": {"mean": -0.323, "standard_error": 0.075, "cells": 103, "mean_from_the_stack_with_no_layer": -0.052}, "left_out_of_the_mean_because": "the gap was under 0.2 eV", "r2SCAN": {"vacuum_step_hafnia_less_silica_eV": -0.375, "slab_gap_eV": 0.165, "highest_filled_state_shares": {"O": 0.95, "Si": 0.0, "Hf": 0.05, "Al": 0.0, "Hg": 0.0}, "lowest_empty_state_shares": {"O": 0.52, "Si": 0.01, "Hf": 0.02, "Al": 0.0, "Hg": 0.44}, "threshold_shift_V": -1.145, "largest_force_left_eV_per_angstrom": 2.09, "dopants": {"Al": {"effective_coordination_number": 3.93, "oxygen_bond_angstrom": 1.77, "share_of_its_oxygens_on_Si": 0.5, "share_of_its_oxygens_on_Hf": 0.5}, "Hg": {"effective_coordination_number": 3.53, "oxygen_bond_angstrom": 2.258, "share_of_its_oxygens_on_Si": 0.31, "share_of_its_oxygens_on_Hf": 0.85}}, "Si_O_Si_bridges": 41, "oxygens_on_one_Si": 14, "O_O_bonds": 0}, "structure_from_the_learned_potentials": {"cell_angstrom": [10.5, 10.5, 29.0], "elements": "O Si O Si O O O Si O O Si Si O O Si Si O Si O Si O O O O O O Si O O Si Si O Si O O O O O O O O O Si O Si Si Si Si O O O O O O O O Si Si O O O O Si Si O O Si O O O O Si O O Hf O Hf O O O O O O O Hf Hf O Hf O O O O O O O O O O O Hf O Hf O O O Hf Hf O Hf O Hf O O O O Hf O O O O O Hf Hf Hf O Hf O Hf O O O O O Hf Hf O Hf Hf Hf O Hf O Hf O Al O Al Al O O O O Hg O Hg Hg Al O O O Hg O", "tags": "100110101110011100010110001110011100100000011001011110001000101100111110121121111111111222122111222222212111222122212121222111112221211222211122111111111111111111", "positions_angstrom": [[6.467, 1.28, 12.373], [8.084, 5.656, 6.701], [2.458, 1.23, 7.898], [0.37, 1.544, 12.241], [4.18, 6.398, 10.091], [4.621, 7.228, 5.606], [2.379, 3.021, 9.962], [8.967, 0.831, 7.286], [3.812, 7.247, 12.593], [6.535, 8.722, 10.965], [2.776, 3.272, 11.52], [7.81, 8.662, 6.903], [7.625, 8.585, 8.536], [8.27, 6.918, 10.527], [3.158, 6.383, 11.401], [7.884, 8.424, 10.133], [8.011, 5.58, 8.33], [2.859, 3.557, 5.868], [8.404, 7.239, 6.374], [6.697, 4.711, 13.955], [5.014, 1.647, 7.344], [0.335, 8.358, 13.945], [9.707, 2.676, 12.244], [6.356, 9.006, 6.271], [0.539, 3.223, 8.066], [4.599, 8.04, 8.07], [5.278, 1.609, 11.328], [9.297, 4.595, 10.597], [5.837, 6.01, 13.545], [5.016, 5.669, 6.02], [3.93, 6.607, 8.496], [9.162, 9.346, 10.525], [1.236, 7.378, 9.342], [2.754, 4.871, 11.803], [9.648, 1.973, 6.337], [4.716, 5.544, 7.598], [0.525, 0.631, 10.883], [10.43, 6.488, 9.054], [6.643, 5.344, 5.936], [5.637, 10.237, 8.859], [2.336, 6.854, 8.254], [2.965, 3.714, 7.48], [6.07, 1.26, 8.491], [4.278, 2.786, 11.789], [4.45, 3.018, 15.1], [10.417, 3.417, 6.547], [4.815, 8.59, 6.54], [0.206, 9.835, 14.605], [9.85, 0.458, 8.58], [1.526, 10.171, 15.456], [5.502, 8.533, 14.412], [1.749, 2.401, 12.407], [1.823, 7.138, 10.841], [3.967, 4.629, 5.273], [7.546, 1.38, 7.844], [0.984, 8.976, 9.145], [4.764, 7.155, 13.974], [3.644, 0.997, 6.755], [3.87, 9.921, 6.325], [9.304, 4.615, 6.316], [4.38, 0.218, 11.188], [1.226, 3.705, 5.565], [9.022, 5.834, 9.606], [9.205, 4.237, 12.209], [8.76, 9.914, 6.498], [3.258, 1.998, 5.509], [10.418, 10.088, 9.801], [3.924, 6.79, 15.272], [5.91, 2.093, 9.876], [7.671, 4.303, 12.719], [0.08, 0.53, 13.464], [2.073, 2.758, 8.432], [5.704, 3.401, 14.077], [3.268, 9.036, 21.905], [8.428, 3.776, 18.718], [8.479, 7.63, 20.131], [1.516, 7.922, 22.19], [1.529, 7.705, 20.027], [2.89, 0.111, 17.681], [6.847, 2.445, 18.365], [1.56, 10.4, 19.915], [8.469, 5.124, 20.118], [6.817, 5.001, 17.998], [3.326, 4.13, 15.003], [3.344, 1.043, 19.578], [3.266, 6.446, 19.455], [5.004, 10.441, 19.599], [10.267, 0.009, 23.293], [8.515, 4.106, 23.719], [5.014, 4.106, 23.727], [8.573, 10.34, 19.476], [8.518, 1.3, 23.668], [1.518, 9.36, 23.717], [5.065, 7.632, 20.05], [1.448, 2.387, 16.459], [4.928, 5.215, 19.709], [10.266, 9.036, 21.904], [8.515, 9.358, 23.719], [5.016, 6.549, 23.67], [3.268, 5.256, 23.295], [10.263, 1.259, 21.709], [3.268, 0.005, 23.296], [1.513, 6.55, 23.662], [7.337, 7.447, 17.797], [1.512, 1.302, 23.666], [10.241, 1.055, 19.573], [10.11, 6.458, 19.5], [10.177, 2.766, 18.338], [6.766, 0.007, 23.295], [3.269, 3.786, 21.904], [8.515, 2.67, 22.193], [10.453, 10.416, 17.875], [6.762, 3.787, 21.906], [3.268, 1.259, 21.713], [5.017, 9.357, 23.722], [1.62, 3.564, 18.246], [6.761, 6.51, 21.713], [4.993, 2.448, 20.103], [6.764, 9.038, 21.903], [1.561, 2.455, 19.997], [10.266, 6.508, 21.709], [8.515, 7.922, 22.193], [6.765, 5.255, 23.297], [1.519, 9.111, 18.386], [3.273, 5.07, 17.672], [10.34, 6.594, 14.651], [1.239, 5.909, 15.765], [6.815, 0.808, 19.545], [1.519, 4.108, 23.719], [3.268, 6.509, 21.712], [5.02, 1.3, 23.672], [8.551, 2.302, 20.173], [8.518, 6.547, 23.663], [5.101, 3.68, 18.424], [6.75, 6.507, 19.594], [10.267, 3.784, 21.904], [5.016, 7.919, 22.194], [1.518, 2.67, 22.192], [10.267, 5.256, 23.292], [7.524, 5.025, 15.324], [8.756, 9.133, 17.346], [6.902, 10.123, 17.57], [5.015, 2.669, 22.196], [6.765, 1.261, 21.712], [2.938, 5.543, 15.935], [9.351, 9.897, 15.538], [7.945, 6.053, 16.77], [2.508, 0.963, 16.125], [3.374, 2.577, 18.224], [3.84, 1.513, 15.075], [5.336, 3.106, 16.468], [3.232, 7.909, 18.034], [7.369, 2.352, 15.874], [10.032, 5.26, 13.155], [5.089, 8.97, 17.582], [9.921, 2.102, 15.864], [5.198, 9.52, 10.289], [9.382, 5.345, 17.737], [8.91, 7.264, 15.832], [1.351, 5.258, 19.367], [6.018, 10.171, 13.463], [10.32, 7.925, 18.092]]}, "structure_after_r2SCAN": {"cell_angstrom": [10.5, 10.5, 29.0], "elements": "O Si O Si O O O Si O O Si Si O O Si Si O Si O Si O O O O O O Si O O Si Si O Si O O O O O O O O O Si O Si Si Si Si O O O O O O O O Si Si O O O O Si Si O O Si O O O O Si O O Hf O Hf O O O O O O O Hf Hf O Hf O O O O O O O O O O O Hf O Hf O O O Hf Hf O Hf O Hf O O O O Hf O O O O O Hf Hf Hf O Hf O Hf O O O O O Hf Hf O Hf Hf Hf O Hf O Hf O Al O Al Al O O O O Hg O Hg Hg Al O O O Hg O", "tags": "100110101110011100010110001110011100100000011001011110001000101100111110121121111111111222122111222222212111222122212121222111112221211222211122111111111111111111", "positions_angstrom": [[6.442, 1.123, 12.331], [8.084, 5.656, 6.701], [2.458, 1.23, 7.898], [0.366, 1.494, 12.102], [4.206, 6.407, 10.086], [4.621, 7.228, 5.606], [2.359, 3.02, 9.96], [8.967, 0.831, 7.286], [3.889, 7.128, 12.612], [6.535, 8.654, 10.936], [2.75, 3.23, 11.514], [7.81, 8.662, 6.903], [7.625, 8.585, 8.536], [8.326, 6.899, 10.538], [3.187, 6.341, 11.389], [7.908, 8.401, 10.129], [8.011, 5.58, 8.33], [2.859, 3.557, 5.868], [8.404, 7.239, 6.374], [6.716, 4.482, 13.765], [5.014, 1.647, 7.344], [0.155, 8.185, 13.54], [9.608, 2.492, 12.026], [6.356, 9.006, 6.271], [0.539, 3.223, 8.066], [4.599, 8.04, 8.07], [5.227, 1.465, 11.303], [9.293, 4.496, 10.438], [6.041, 5.933, 13.461], [5.016, 5.669, 6.02], [3.93, 6.607, 8.496], [9.168, 9.354, 10.525], [1.238, 7.375, 9.346], [2.804, 4.827, 11.785], [9.648, 1.973, 6.337], [4.716, 5.544, 7.598], [0.646, 0.59, 10.785], [10.43, 6.488, 9.054], [6.643, 5.344, 5.936], [5.637, 10.237, 8.859], [2.336, 6.854, 8.254], [2.965, 3.714, 7.48], [6.07, 1.26, 8.491], [4.189, 2.6, 11.792], [4.347, 2.815, 14.775], [10.417, 3.417, 6.547], [4.815, 8.59, 6.54], [0.192, 9.625, 14.238], [9.85, 0.458, 8.58], [1.53, 9.847, 15.085], [5.492, 8.394, 14.456], [1.656, 2.432, 12.39], [1.853, 7.111, 10.84], [3.967, 4.629, 5.273], [7.546, 1.38, 7.844], [0.984, 8.976, 9.145], [4.891, 6.97, 13.925], [3.644, 0.997, 6.755], [3.87, 9.921, 6.325], [9.304, 4.615, 6.316], [4.368, 0.054, 11.162], [1.226, 3.705, 5.565], [9.031, 5.82, 9.576], [9.149, 4.05, 12.0], [8.76, 9.914, 6.498], [3.258, 1.998, 5.509], [10.422, 10.068, 9.769], [4.155, 6.425, 15.214], [5.869, 2.052, 9.898], [7.612, 4.106, 12.47], [0.05, 0.435, 13.281], [2.073, 2.758, 8.432], [5.614, 3.282, 13.821], [3.229, 8.606, 21.541], [8.373, 3.461, 18.38], [8.429, 7.247, 19.759], [1.476, 7.491, 21.826], [1.483, 7.285, 19.656], [2.862, -0.256, 17.309], [6.815, 2.108, 17.963], [1.538, 9.986, 19.556], [8.464, 4.726, 19.805], [6.776, 4.686, 17.703], [3.184, 3.891, 14.699], [3.307, 0.63, 19.207], [3.218, 6.076, 19.118], [5.001, 10.048, 19.1], [10.227, -0.422, 22.929], [8.476, 3.676, 23.355], [4.975, 3.675, 23.363], [8.466, 9.935, 18.942], [8.478, 0.87, 23.304], [1.479, 8.93, 23.353], [5.016, 7.255, 19.667], [1.37, 2.022, 16.111], [4.859, 4.833, 19.408], [10.226, 8.606, 21.54], [8.476, 8.928, 23.355], [4.976, 6.118, 23.306], [3.228, 4.826, 22.931], [10.224, 0.828, 21.344], [3.229, -0.425, 22.932], [1.474, 6.12, 23.298], [7.271, 7.176, 17.462], [1.473, 0.871, 23.302], [10.215, 0.67, 19.229], [10.092, 6.086, 19.168], [10.064, 2.387, 17.871], [6.727, -0.424, 22.931], [3.229, 3.356, 21.54], [8.475, 2.24, 21.829], [10.465, 10.082, 17.514], [6.723, 3.357, 21.542], [3.228, 0.829, 21.349], [4.977, 8.927, 23.358], [1.576, 3.183, 17.873], [6.721, 6.08, 21.349], [5.016, 2.016, 19.723], [6.724, 8.607, 21.539], [1.425, 2.028, 19.587], [10.226, 6.078, 21.345], [8.475, 7.491, 21.829], [6.725, 4.825, 22.933], [1.498, 8.71, 18.031], [3.188, 4.708, 17.361], [10.306, 6.418, 14.338], [1.31, 5.914, 15.4], [6.755, 0.488, 19.206], [1.48, 3.678, 23.355], [3.228, 6.079, 21.348], [4.98, 0.87, 23.308], [8.516, 1.884, 19.778], [8.478, 6.117, 23.299], [5.037, 3.342, 18.11], [6.704, 6.158, 19.266], [10.228, 3.354, 21.54], [4.977, 7.489, 21.83], [1.478, 2.24, 21.828], [10.228, 4.826, 22.928], [7.618, 4.56, 15.122], [8.696, 8.794, 17.09], [6.84, 9.938, 16.949], [4.976, 2.239, 21.832], [6.725, 0.831, 21.348], [2.92, 5.315, 15.661], [9.309, 9.764, 15.203], [7.916, 5.75, 16.456], [2.496, 0.658, 15.786], [3.323, 2.214, 17.926], [3.803, 1.274, 14.738], [5.21, 2.867, 16.16], [3.178, 7.525, 17.682], [6.954, 1.424, 15.67], [10.01, 5.024, 12.963], [5.031, 8.596, 17.061], [9.783, 1.204, 15.871], [5.192, 9.397, 10.206], [9.335, 5.032, 17.399], [8.849, 7.014, 15.52], [1.257, 4.834, 19.011], [6.015, 9.993, 13.407], [10.261, 7.603, 17.774]]}, "run_times": ["melt and quench of 2 cells with the learned potential PET-MAD, 64 runs (162 atoms): 2,296 to 6,358 s each on 4 vCPUs (AMD EPYC, Intel Xeon).", "r²SCAN relaxation, 126 runs (162 atoms): 115 to 1,462 s each on 16 vCPUs (AMD EPYC, Intel Xeon).", "HSE06 single point, 4 runs (162 atoms): 617 to 666 s each on 16 vCPUs (AMD EPYC)."]}